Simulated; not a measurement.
{"material": "Rh(001) on ZrO₂(001) (tetragonal zirconia structure)", "family": "metal films on oxides and halides", "design": {"metal": "Rh(001)", "substrate": "t-ZrO2(001)"}, "interface": "Rh(001) on ZrO₂(001) (tetragonal zirconia structure)", "metal_structure": "fcc", "model": "A clean film on a clean face, at 0 K. It is strained to a common cell with at least six of its atoms to a layer, and never to a smaller one or a multiple of that, even where the two lattices match, so it usually meets the face at many different sites. The work of adhesion is the work to part them, or twice the metal's surface energy if that is less. The contact angle follows from it by the Young–Dupré equation.", "method": "r²SCAN+rVV10 with PAW at 450 eV, in the DFT code. The learned potential PET-MAD searched for the face's reconstruction and the film's placing, and DFT relaxed the lowest that it found, with the ceramic's lower half held and the film's outer layers rigid. There is no dipole correction. Each material's crystal and surface energy, and an insulator's band edges, were calculated once beforehand, and aren't among this design's timed runs.", "check_against_measurements": {"summary": "The work of adhesion was compared with published wetting, mostly read at second hand (Harding 1970, Ogino 1973, Li 1992, Gladkikh 2015, and others). Nearly all is of liquid drops, whose works were divided by 0.78, the median ratio of the liquids' measured tensions to the calculated surface energies. On 46 pairs, changes were 0.73 J/m² off, against 0.84 for predicting none, but changes of substrate alone were no better than predicting none, and Fe, Co and Ni on silica came out about 1 J/m² too low. So the least change is supported only for a change of metal. A single contact angle, fitted to all pairs, does better, at 0.60. Pairs that reacted in the laboratory were left out, though some are allowed here, such as Ti on MgO. The angle was not scored, and the height and the barrier are unchecked. Three pairs that were found later, on Y₂O₃ and BaTiO₃, were missed by 0.4 to 0.6 J/m², and leave those figures nearly as they are. Only 16 of the listed crystals were compared, so the rest are unchecked, as are films of Sb, Bi and compounds.", "properties": {"work of adhesion": {"bar": "missed, with an error in a change of 0.73 J/m² where at most 0.45 was allowed, and 73% of signs right where 80% were needed", "least_change_taken_as_resolved": "0.8 J/m²"}}, "failed": {"a work of adhesion's change between two substrates": "an error in a change of 0.68 J/m², against a bar of 0.45 and 0.60 for predicting no change"}}, "work_of_adhesion_J_per_m2": 1.79, "work_to_part_J_per_m2": 1.79, "work_to_part_before_sides_relax_J_per_m2": 2.09, "work_to_part_by_PET_MAD_J_per_m2": 1.11, "given_back_as_sides_relax_J_per_m2": {"film": 0.06, "ceramic": 0.24}, "contact_angle_degrees": 115, "metal_surface_energy_J_per_m2": 3.08, "ceramic_surface_energy_mean_of_both_faces_J_per_m2": 1.67, "first_layer_above_highest_ceramic_atom_angstrom": 1.69, "first_layer_to_nearest_ceramic_atom": {"Rh–O": {"least_angstrom": 2.0, "mean_angstrom": 2.32, "film_atoms": 9, "film_atoms_near_the_least": 6, "near_means_within_angstrom": 0.35}, "Rh–Zr": {"least_angstrom": 2.81, "mean_angstrom": 3.06, "film_atoms": 9, "film_atoms_near_the_least": 7, "near_means_within_angstrom": 0.35}}, "in_the_top_angstrom_of_a_cell_of_the_bare_face": "1 O and 1 Zr", "area_angstrom2": 64.6, "film_principal_strains": [-0.0001, -0.0001], "angle_as_laid_between_film_shortest_in_plane_bond_and_face_shortest_repeat_degrees": 26.6, "k_mesh": [3, 3, 1], "electron_barrier_with_HSE06_edges_eV": 1.83, "ceramic_HSE06_gap_on_its_mesh_eV": 5.71, "barrier_range_over_the_middle_atoms_eV": 0.24, "barrier_definition": "The bulk's HSE06 conduction edge, lined up on the electrostatic potential at the slab's middle atoms, less the slab's r²SCAN+rVV10 Fermi level. The range is the span of those atoms' line-ups. That span is between single sites of a thin, relaxed slab, and isn't the mean's error. In 173 test designs the innermost atoms alone moved the mean by at most about 0.25 eV.", "bulk_HSE06_and_r2SCAN_edges_seconds_on_16_CPUs": 43, "structure_relaxed_by_PET_MAD": {"cell_angstrom": [[3.593, 7.187, 0.0], [-7.187, 3.593, 0.0], [0.0, 0.0, 28.296]], "elements": ["O", "O", "O", "O", "O", "Zr", "Zr", "Zr", "Zr", "Zr", "O", "O", "O", "O", "O", "O", "O", "O", "O", "O", "Zr", "Zr", "Zr", "Zr", "Zr", "O", "O", "O", "O", "O", "O", "O", "O", "O", "O", "Zr", "Zr", "Zr", "Zr", "Zr", "O", "O", "O", "O", "O", "O", "O", "O", "O", "O", "Zr", "Zr", "Zr", "Zr", "Zr", "O", "O", "O", "O", "O", "Rh", "Rh", "Rh", "Rh", "Rh", "Rh", "Rh", "Rh", "Rh", "Rh", "Rh", "Rh", "Rh", "Rh", "Rh", "Rh", "Rh", "Rh", "Rh", "Rh", "Rh", "Rh", "Rh", "Rh", "Rh", "Rh", "Rh", "Rh", "Rh", "Rh", "Rh", "Rh", "Rh", "Rh", "Rh", "Rh"], "positions_angstrom": [[-1.832, 3.592, 5.5], [-1.832, 7.185, 5.5], [-5.426, 3.592, 5.5], [1.761, 3.592, 5.5], [1.761, 7.185, 5.5], [-3.631, 3.592, 6.444], [-3.631, 7.185, 6.444], [3.556, 7.185, 6.444], [-0.037, 3.592, 6.444], [-0.037, 7.185, 6.444], [-3.624, 5.389, 7.387], [-3.624, 8.982, 7.387], [-0.031, 1.795, 7.387], [-0.031, 5.389, 7.387], [-0.031, 8.982, 7.387], [-1.818, 3.592, 8.101], [-1.818, 7.186, 8.101], [-5.412, 3.592, 8.101], [1.775, 3.592, 8.101], [1.775, 7.186, 8.101], [-1.796, 5.389, 9.085], [-1.796, 8.983, 9.085], [-5.389, 5.389, 9.085], [1.798, 5.389, 9.085], [-1.796, 1.796, 9.085], [-3.594, 5.39, 10.118], [-3.594, 8.984, 10.118], [-0.0, 1.797, 10.118], [-0.0, 5.39, 10.118], [-3.594, 1.797, 10.118], [-1.801, 3.596, 10.773], [-1.808, 7.193, 10.757], [-5.392, 3.604, 10.752], [1.798, 3.597, 10.718], [1.786, 7.186, 10.768], [-3.584, 3.624, 11.74], [-3.599, 7.216, 11.719], [-3.585, 10.81, 11.702], [0.024, 3.613, 11.704], [-0.014, 7.199, 11.738], [-3.672, 5.425, 12.742], [-3.672, 9.016, 12.729], [-0.162, 1.815, 12.727], [-0.153, 5.388, 12.738], [-0.11, 9.001, 12.757], [-2.041, 3.607, 13.504], [-1.853, 7.222, 13.449], [-5.462, 3.644, 13.418], [1.68, 3.613, 13.338], [1.588, 7.178, 13.456], [-1.889, 5.417, 14.402], [-1.862, 9.028, 14.345], [-5.462, 5.44, 14.347], [1.698, 5.382, 14.354], [-1.909, 1.794, 14.37], [-3.712, 5.909, 15.253], [-3.669, 9.111, 15.24], [-0.094, 1.75, 15.244], [-0.071, 4.938, 15.252], [-0.103, 9.011, 15.442], [-1.892, 11.391, 17.19], [0.507, 10.285, 17.076], [-4.298, 12.609, 17.151], [-3.094, 9.022, 17.155], [-0.708, 7.755, 17.074], [-5.491, 10.244, 17.191], [-0.719, 13.752, 17.092], [1.698, 12.613, 17.249], [-3.075, 15.073, 17.094], [-2.483, 13.256, 18.989], [-0.105, 11.981, 19.012], [2.286, 10.793, 19.007], [-3.694, 10.82, 19.027], [-1.316, 9.598, 19.006], [1.115, 8.449, 19.004], [-4.902, 8.381, 18.989], [-2.484, 7.252, 19.007], [-0.096, 6.064, 19.012], [-1.898, 11.419, 20.902], [0.498, 10.221, 20.902], [-4.293, 12.616, 20.902], [-3.095, 9.023, 20.902], [-0.7, 7.825, 20.902], [-5.491, 10.221, 20.902], [-0.7, 13.814, 20.902], [1.696, 12.616, 20.902], [-3.095, 15.012, 20.902], [-2.496, 13.215, 22.796], [-0.101, 12.017, 22.796], [2.295, 10.82, 22.796], [-3.694, 10.82, 22.796], [-1.299, 9.622, 22.796], [1.097, 8.424, 22.796], [-4.892, 8.424, 22.796], [-2.496, 7.226, 22.796], [-0.101, 6.028, 22.796]]}, "structure_relaxed_by_DFT": {"cell_angstrom": [[3.593, 7.187, 0.0], [-7.187, 3.593, 0.0], [0.0, 0.0, 28.296]], "elements": ["O", "O", "O", "O", "O", "Zr", "Zr", "Zr", "Zr", "Zr", "O", "O", "O", "O", "O", "O", "O", "O", "O", "O", "Zr", "Zr", "Zr", "Zr", "Zr", "O", "O", "O", "O", "O", "O", "O", "O", "O", "O", "Zr", "Zr", "Zr", "Zr", "Zr", "O", "O", "O", "O", "O", "O", "O", "O", "O", "O", "Zr", "Zr", "Zr", "Zr", "Zr", "O", "O", "O", "O", "O", "Rh", "Rh", "Rh", "Rh", "Rh", "Rh", "Rh", "Rh", "Rh", "Rh", "Rh", "Rh", "Rh", "Rh", "Rh", "Rh", "Rh", "Rh", "Rh", "Rh", "Rh", "Rh", "Rh", "Rh", "Rh", "Rh", "Rh", "Rh", "Rh", "Rh", "Rh", "Rh", "Rh", "Rh", "Rh", "Rh"], "positions_angstrom": [[-1.832, 3.592, 5.5], [-1.832, 7.185, 5.5], [-5.426, 3.592, 5.5], [1.761, 3.592, 5.5], [1.761, 7.185, 5.5], [-3.631, 3.592, 6.444], [-3.631, 7.185, 6.444], [3.556, 7.185, 6.444], [-0.037, 3.592, 6.444], [-0.037, 7.185, 6.444], [-3.624, 5.389, 7.387], [-3.624, 8.982, 7.387], [-0.031, 1.795, 7.387], [-0.031, 5.389, 7.387], [-0.031, 8.982, 7.387], [-1.818, 3.592, 8.101], [-1.818, 7.186, 8.101], [-5.412, 3.592, 8.101], [1.775, 3.592, 8.101], [1.775, 7.186, 8.101], [-1.796, 5.389, 9.085], [-1.796, 8.983, 9.085], [-5.389, 5.389, 9.085], [1.798, 5.389, 9.085], [-1.796, 1.796, 9.085], [-3.594, 5.39, 10.118], [-3.594, 8.984, 10.118], [0.0, 1.797, 10.118], [0.0, 5.39, 10.118], [-3.594, 1.797, 10.118], [-1.798, 3.593, 10.729], [-1.806, 7.188, 10.72], [-5.392, 3.6, 10.727], [1.794, 3.594, 10.698], [1.79, 7.184, 10.73], [-3.582, 3.599, 11.738], [-3.605, 7.2, 11.722], [-3.593, 10.789, 11.708], [0.016, 3.59, 11.718], [-0.019, 7.186, 11.734], [-3.614, 5.409, 12.719], [-3.588, 9.0, 12.692], [-0.1, 1.794, 12.698], [-0.085, 5.378, 12.713], [-0.052, 8.984, 12.729], [-1.961, 3.586, 13.419], [-1.774, 7.202, 13.397], [-5.393, 3.629, 13.41], [1.742, 3.602, 13.317], [1.674, 7.163, 13.418], [-1.858, 5.399, 14.344], [-1.842, 9.002, 14.319], [-5.391, 5.424, 14.348], [1.687, 5.37, 14.35], [-1.859, 1.786, 14.334], [-3.64, 5.94, 15.208], [-3.651, 8.98, 15.179], [-0.05, 1.834, 15.192], [-0.073, 4.866, 15.191], [-0.063, 8.999, 15.394], [-1.881, 11.402, 17.146], [0.526, 10.277, 17.011], [-4.308, 12.598, 17.088], [-3.07, 9.042, 17.094], [-0.71, 7.765, 17.007], [-5.489, 10.235, 17.145], [-0.737, 13.772, 17.04], [1.705, 12.614, 17.152], [-3.053, 15.056, 17.049], [-2.48, 13.247, 18.941], [-0.094, 11.987, 18.945], [2.286, 10.79, 18.944], [-3.689, 10.816, 18.968], [-1.306, 9.609, 18.95], [1.119, 8.436, 18.949], [-4.893, 8.388, 18.939], [-2.471, 7.255, 18.941], [-0.098, 6.055, 18.946], [-1.893, 11.418, 20.842], [0.503, 10.22, 20.842], [-4.288, 12.616, 20.842], [-3.09, 9.022, 20.842], [-0.695, 7.825, 20.842], [-5.486, 10.22, 20.842], [-0.695, 13.814, 20.842], [1.701, 12.616, 20.842], [-3.09, 15.012, 20.842], [-2.492, 13.215, 22.736], [-0.096, 12.017, 22.736], [2.3, 10.819, 22.736], [-3.689, 10.819, 22.736], [-1.294, 9.621, 22.736], [1.102, 8.423, 22.736], [-4.887, 8.423, 22.736], [-2.492, 7.226, 22.736], [-0.096, 6.028, 22.736]]}, "run_times": ["search of a film's placings with PET-MAD (96 atoms): 75 s on 16 vCPUs (AMD EPYC).", "r²SCAN+rVV10 relaxation of a slab, 5 runs (36 to 96 atoms): 25 to 172 s each on 16 vCPUs (AMD EPYC, Intel Xeon).", "r²SCAN+rVV10 levels of a slab (96 atoms): 70 s on 16 vCPUs (Intel Xeon)."]}